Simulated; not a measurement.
{"formula": "Hf3CoB7", "space_group": "Cmcm", "property": "Bader charges", "method": {"name": "r²SCAN, with Bader's analysis of the density", "program": "our DFT code", "known_error": "In our tests on over 100 crystals, our DFT code's and VASP's mean charges of an element differed by 0.01 e in the median, and by about 0.3 e at most, in perchlorates, where our DFT code's match a calculation with all the electrons."}, "notes": ["Sites are numbered by element in the order of the structure's list, and are given only where an element's atoms differ by 0.05 e or more.", "A Bader charge is not an oxidation state: in a salt it's usually smaller, and in an alloy it also counts how the atoms share the space.", "Our own script averages the atoms' charges, and gives any maximum of the density on a bond between two like atoms of a non-metal or metalloid to those atoms.", "Electrons between the atoms, as in an electride, count as an atom's unless the density has a maximum there.", "The values leave out spin–orbit coupling.", "The remaining notes are on the crystal's structure and ground state.", "r²SCAN puts the magnetic metals Cr, Fe and Co too low in energy beside many of their compounds, so one that has been made can seem unstable, most of all where that element is among its competing phases."], "values": {"mean_charges_e": {"Hf": 1.68, "Co": 0.22, "B": -0.75}, "charges_of_unlike_sites_e": {"Hf1": 1.62, "Hf2": 1.71, "B1": -1.02, "B2": -0.87, "B3": -0.62, "B4": -0.62}, "mean_basin_volumes_Å3": {"Hf": 11.9, "Co": 9.2, "B": 8.7}}, "structure": {"cell": {"a": 3.233, "b": 14.667, "c": 8.929}, "sites": [["Hf", "4c", 0, 0.2474, 0.25], ["Hf", "8f", 0, 0.1062, 0.5547], ["Co", "4c", 0, 0.0504, 0.25], ["B", "4c", 0, 0.4413, 0.25], ["B", "8f", 0, 0.2737, 0.5332], ["B", "8f", 0, 0.3685, 0.6514], ["B", "8f", 0, 0.4837, 0.5932]], "relaxed_in": "r²SCAN", "starting_structure": "a calculated one from the Alexandria database"}, "ground_state": {"method": "r²SCAN", "program": "our DFT code", "energy_above_hull_meV_per_atom": 94, "magnetic_order": "none"}, "run_times": {"this_property": ["Our DFT code, r²SCAN single point with Bader charges (22 atoms, 450 k-points): 43 s on 16 vCPUs (Intel Xeon)."]}}